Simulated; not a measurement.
{"formula": "K3La2DyTe6", "space_group": "C2/m", "property": "band gap", "method": {"name": "HSE06, without phonons or spin–orbit coupling, but for the values that name the coupling", "program": "our DFT code", "known_error": "In our tests on six semiconductors with 4f electrons in the core, HSE06's gap was narrower than the measured one, mostly an edge of absorption, by 0.35 eV on average and by up to 0.6."}, "notes": ["HSE06's band edges were sought on its k-mesh, at points where the ground state's bands lie at or near their edges, and where its own levels pointed to a narrower gap. So a place that symmetry doesn't fix is usually taken from those bands, and is only rough.", "Real 4f levels can lie within the gap, and absorb light below it.", "Coordinates of k are in the reciprocal axes of the conventional cell.", "The remaining notes are on the crystal's structure and ground state.", "Dy is calculated as trivalent, with its 4f electrons held in the core, so their moment and levels are left out. Its PAW file is pslibrary's, regenerated with an added f projector that was set by agreement with VASP.", "The ground state's values with spin–orbit coupling are our DFT code's without it, plus the changes that VASP finds in r²SCAN, since our DFT code can't add it with our PAW files that hold 4f electrons in the core."], "caution": "The crystal's structure or ground state is in some doubt; see the notes after the results.", "values": {"band_gap_eV": 2.11, "gap_type": "indirect", "valence_top_at": "Γ", "conduction_bottom_at": "zone-boundary point k = (0, 1, 0)", "least_direct_gap_eV": 2.57, "least_direct_gap_at": "near k = (0, 0.83, 0)", "band_gap_with_spin_orbit_eV": 1.86, "least_direct_gap_with_spin_orbit_eV": 2.45}, "structure": {"cell": {"a": 7.981, "b": 13.825, "c": 8.514, "beta": 108.24}, "sites": [["K", "2a", 0, 0, 0], ["K", "4g", 0, 0.33, 0], ["La", "4h", 0, 0.1662, 0.5], ["Dy", "2d", 0, 0.5, 0.5], ["Te", "4i", 0.2513, 0, 0.718], ["Te", "8j", 0.2332, 0.339, 0.717]], "relaxed_in": "r²SCAN+rVV10", "starting_structure": "a calculated one from the Alexandria database"}, "ground_state": {"method": "r²SCAN+rVV10", "program": "our DFT code", "energy_above_hull_meV_per_atom": 5, "band_gap_eV": 1.8, "band_gap_with_spin_orbit_eV": 1.55, "magnetic_order_without_4f_moments": "none"}, "notes_on_the_results": {"notes": ["The gap with spin–orbit coupling is HSE06's, less the 0.25 eV that the coupling takes from the gap in VASP's r²SCAN on this structure. That is only an estimate, and may be too wide, since VASP's band edges weren't searched for. The least direct gap with it is estimated in the same way. The coupling can't be added in our DFT code, since our PAW files with 4f electrons in the core are only scalar-relativistic.", "The remaining notes are on the crystal's structure and ground state.", "The ground state's band edges weren't searched for again with spin–orbit coupling, so its gap with that may be too wide."]}, "run_times": {"this_property": ["Our DFT code, HSE06 single point with band energies (12 atoms, 3×3×3 k-mesh, bands at 8 k-points): 5.0 min on 16 vCPUs (Intel Xeon)."]}}